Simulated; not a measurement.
{"formula": "Ni12ZnGa3", "space_group": "P4/mmm", "property": "plasma frequency and Fermi velocity", "method": {"name": "r²SCAN", "program": "The DFT code and BoltzTraP2 26.3.1", "known_error": "In our tests on 28 metals, its plasma frequencies missed the measured ones by 13% in the median and were mostly too high, most of all in the magnets Fe and FeSn, at 1.7 and 2.6 times the measured."}, "notes": ["BoltzTraP2 interpolated the bands from 784 irreducible k-points. The sums over the Fermi surface are at 300 K, without spin–orbit coupling. The plasma frequency is Drude's, unscreened. All electrons are taken to have one mean free path λ, which isn't calculated. Correlations that make electrons heavier are left out.", "These are the figures of the magnetic order that is given, and can change much with that order.", "The remaining notes are on the crystal's structure and ground state.", "r²SCAN can give a metal moments that are too large, or that the real one lacks, and can choose the wrong order."], "values": {"plasma_frequency_eV": 4.0, "rms_fermi_velocity_1e5_m_per_s": 3.58, "resistivity_times_mean_free_path_1e-16_ohm_m2": 12.5, "lowest_plasma_frequency_eV": 3.46, "highest_plasma_frequency_eV": 4.25, "resistivity_times_mean_free_path_along_best_axis_1e-16_ohm_m2": 11.0, "resistivity_times_mean_free_path_along_worst_axis_1e-16_ohm_m2": 17.1, "spin_polarisation_of_current_percent": 16}, "structure": {"cell": {"a": 3.54, "c": 14.132}, "sites": [["Ni", "1a", 0, 0, 0], ["Ni", "1b", 0, 0, 0.5], ["Ni", "2g", 0, 0, 0.2501], ["Ni", "4i", 0, 0.5, 0.1249], ["Ni", "4i", 0, 0.5, 0.3747], ["Zn", "1c", 0.5, 0.5, 0], ["Ga", "1d", 0.5, 0.5, 0.5], ["Ga", "2h", 0.5, 0.5, 0.2491]], "relaxed_in": "r²SCAN", "starting_structure": "a calculated one from the Alexandria database"}, "ground_state": {"method": "r²SCAN", "program": "dft", "energy_above_hull_meV_per_atom": 6, "magnetic_order": "ferromagnetic"}, "notes_on_the_results": {"notes": ["The plasma frequency is 4.25 eV in the ab plane and 3.46 along c, with a root mean square of 4.00.", "The resistivity times λ is 11.0 × 10⁻¹⁶ Ω m² in the ab plane and 17.1 along c, with a harmonic mean of 12.5.", "The mean plasma frequency is 3.05 eV for the majority spin and 2.59 eV for the minority spin, which add in squares. In these sums the two spins have 0.11 and 0.42 states per eV and atom, with root-mean-square velocities of 5.92 and 2.61 × 10⁵ m/s. With one relaxation time, the current's spin polarisation is 16%, in favour of the majority spin."]}, "run_times": {"this_property": ["r²SCAN single point with band energies, 12 runs (16 atoms, 1,176 k-points, spin-polarised): from 56 s to 75 s (both of those: bands at 160 k-points) on 16 vCPUs (AMD EPYC), summing to 13 min.", "BoltzTraP2, band interpolation and Boltzmann transport, 4 runs (16 atoms): from 7 s (32 bands, 56 irreducible k-points) to 18 s (32 bands, 784 irreducible k-points) on 4 vCPUs (AMD EPYC), summing to 49 s.", "Together these used 3.5 vCPU-hours."]}}